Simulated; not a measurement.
{"formula": "Sc4MgIr2Zn", "space_group": "R-3m", "property": "Mössbauer parameters", "of": {"nucleus": "193Ir"}, "method": {"name": "r²SCAN", "program": "dft", "known_error": "These runs use's own PAW data, which differ from the ground state's."}, "notes": ["Spin–orbit coupling is left out, which can move the gradients at and beside Ir. In our tests it moved some heavy elements' by next to nothing, and Bi's in Bi₂Se₃ by over half."], "structure": {"cell": {"a": 4.656, "c": 22.918}, "sites": [["Sc", "6c", 0, 0, 0.1276], ["Sc", "6c", 0, 0, 0.3779], ["Mg", "3a", 0, 0, 0], ["Ir", "6c", 0, 0, 0.252], ["Zn", "3b", 0, 0, 0.5]], "relaxed_in": "r²SCAN", "starting_structure": "a calculated one from the Alexandria database"}, "values": {"sites": {"Ir": {"isomer_shift_mm_per_s": 1.74, "quadrupole_splitting_mm_per_s": -0.27, "Vzz_1e21_V_per_m2": -1.78, "asymmetry": 0, "Vzz_axis": "along c (towards a neighbouring Sc)"}}}, "ground_state": {"method": "r²SCAN", "program": "dft", "energy_above_hull_meV_per_atom": 27, "magnetic_order": "none"}, "notes_on_the_results": {"notes": ["The parameters are for atoms at rest. Velocities are for the γ ray of 73 keV. The splitting has the sign of eQVzz, for the ground level's tabulated quadrupole moment Q of +751 mb (Stone, IAEA, INDC(NDS)-0833, 2021).", "By Löwdin's projections in the DFT code, Ir's d orbitals hold 8.18 electrons, and dxy + dx²−y² − (dxz + dyz)/2 − dz² is 0.00, with z along the axis of Vzz. These counts move charge from anions to cations, so they compare only between sites with like neighbours, and to about 0.03 electron. A positive imbalance makes Vzz more positive, but uneven p orbitals, which aren't counted, often outweigh it.", "The isomer shift is against Ir metal, from the density at the nucleus by a straight line that is fitted to the measured shifts of 7 sites. So few sites make the known error itself unsure, and five of them are complex ions, which we calculated in salts of our own choice."]}, "run_times": {"this_property": ["r²SCAN single point with electric field gradients (8 atoms, 2,916 k-points): 56 s on 4 vCPUs (Intel Xeon).", "r²SCAN single point with electric field gradients on a coarser k-mesh as a check (8 atoms, 1,372 k-points): 48 s on 4 vCPUs (Intel Xeon).", "r²SCAN single point (8 atoms, 784 k-points): 25 s on 4 vCPUs (AMD EPYC).", "Together these used 8.6 vCPU-minutes."]}}